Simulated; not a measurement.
{"material": "amorphous SiO₂/largely crystalline HfO₂ with an oxide layer of 75% Nb and 25% Sr", "family": "dipole layers between amorphous silica and largely crystalline hafnia", "design": {"dopant": "Sr", "codopant": "Nb", "share": 75}, "added_cations_1e14_per_cm2": {"Nb": 5.44, "Sr": 1.81}, "method": "Learned potentials made this structure. NEP89 quenched the two films, and PET-MAD relaxed them, and then, with every mass set to 25 u, melted the middle of the stack at 5000 K, held it at 3200 K for 4.5 ps, cooled it to 1400 K in 9 ps and then to 100 K, and relaxed it. r²SCAN at 500 eV (PAW, Γ point, dipole correction) then relaxed it for up to 12 steps, towards 0.12 eV/Å. Atoms tagged 0 stayed where the potentials put them, and those tagged 2 moved as one body. The undoped stacks' and crystalline oxides' values were calculated beforehand in the DFT code, with the same PAW files. A threshold shift is the vacuum step of a blank, which is the same stack with a layer of HfO₂, less this stack's.", "check_against_measurements": "This method missed its check: for six elements, differences between mean shifts were 0.32 V off, where 0.25 was allowed and predicting no change gives 0.44. That supports a large change's direction, and not its size. The other quantities are unchecked. No measured shift was compared for Nb. Measured with Sr alone, in other stacks: the most negative of five caps of unknown dose (Kirsch et al., Applied Physics Letters, 2008), whose shifts were 0.25 to 0.6 V in size (Sivasubramani et al., VLSI Symposium 2007).", "limits": "There is no silicon channel, gate metal or fixed charge, and the layer was put at the interface by hand. The potentials have no explicit long-range electrostatics. PET-MAD's energies favour large dipoles more than r²SCAN's do, so it probably exaggerates differences between layers. The slab's free faces can set its gap. The melt's height is fixed by an assumed volume for each oxide, which the added thickness mostly repeats.", "note": "This is one small glass. Its step scatters from glass to glass by 0.6 to 1.2 V, depending on the layer, so only the mean of many is a prediction. A state's shares are as the DFT code divides it among the atoms, and another division would give other shares.", "zero_of_the_shifts": "The blank only adds HfO₂ to HfO₂, which should shift nothing, yet its vacuum step lies 0.26 ± 0.05 V from that of the stack with no layer, for an unknown cause. So the zero of these shifts is unsure by about that much, and those from the blank were mostly more negative than the measured ones.", "threshold_shift_of_all_cells_V": {"mean": -0.516, "standard_error": 0.071, "cells": 128, "mean_from_the_stack_with_no_layer": -0.252}, "r2SCAN": {"vacuum_step_hafnia_less_silica_eV": -1.105, "slab_gap_eV": 3.054, "highest_filled_state_shares": {"O": 0.96, "Si": 0.0, "Hf": 0.04, "Nb": 0.0, "Sr": 0.0}, "lowest_empty_state_shares": {"O": 0.31, "Si": 0.0, "Hf": 0.05, "Nb": 0.63, "Sr": 0.0}, "threshold_shift_V": 0.05, "largest_force_left_eV_per_angstrom": 0.046, "dopants": {"Nb": {"effective_coordination_number": 4.97, "oxygen_bond_angstrom": 1.944, "share_of_its_oxygens_on_Si": 0.11, "share_of_its_oxygens_on_Hf": 0.74}, "Sr": {"effective_coordination_number": 5.03, "oxygen_bond_angstrom": 2.543, "share_of_its_oxygens_on_Si": 0.11, "share_of_its_oxygens_on_Hf": 0.67}}, "Si_O_Si_bridges": 46, "oxygens_on_one_Si": 4, "O_O_bonds": 0}, "structure_from_the_learned_potentials": {"cell_angstrom": [10.5, 10.5, 30.0], "elements": "O Si O O O Si Si Si Si O O Si O O Si O O Si O O O Si O O O O O Si Si Si O O O O O Si O Si O Si O O O Si Si O O O Si Si O O Si O Si O O O O O O Si O O Si O O O O O O Si Hf O O Hf O Hf O Hf O O Hf O Hf O O O O O Hf Hf Hf O O Hf O O O Hf O Hf O Hf O O O O Hf Hf Hf Hf O Hf O O O Hf O O O O O Hf O Hf O O O O Hf O O O O Hf O O O O O Hf O O O O O O O O Nb Nb O Nb O O Nb Nb Sr O O O O Nb O Sr O O O", "tags": "0001011010000111101011011110001101000101110000011001111010000110010101112222112111222211111122212211222211112211122221122121221111122111212222111111111111111111111111111", "positions_angstrom": [[9.705, 2.914, 5.45], [5.353, 4.503, 6.861], [2.316, 9.972, 5.975], [6.014, 3.705, 10.838], [0.91, 6.389, 7.79], [9.034, 6.111, 12.1], [4.817, 9.246, 11.397], [0.956, 6.766, 6.191], [2.516, 7.364, 11.539], [6.154, 0.969, 8.056], [7.594, 1.298, 5.888], [10.492, 2.656, 8.6], [0.578, 3.699, 7.505], [7.756, 8.606, 10.43], [4.849, 2.64, 11.35], [1.683, 7.34, 10.144], [3.932, 10.257, 12.291], [9.18, 1.547, 6.227], [5.335, 9.817, 9.995], [6.654, 5.392, 6.481], [0.877, 3.788, 11.913], [1.27, 9.875, 11.637], [1.204, 1.643, 8.978], [0.812, 0.318, 12.847], [7.982, 7.249, 12.657], [4.048, 7.825, 11.303], [0.629, 4.934, 15.901], [7.882, 5.614, 7.487], [3.874, 9.891, 6.511], [2.011, 6.292, 8.976], [8.772, 4.493, 12.101], [6.524, 6.228, 10.179], [5.508, 2.968, 6.344], [2.523, 5.864, 12.139], [10.183, 0.298, 5.877], [0.75, 9.684, 6.44], [4.953, 0.424, 5.809], [7.85, 7.135, 9.778], [9.308, 1.839, 7.825], [2.24, 4.463, 11.344], [0.02, 10.078, 10.535], [3.489, 3.5, 11.652], [0.666, 5.363, 5.368], [6.073, 1.426, 6.491], [3.725, 6.947, 6.674], [9.153, 5.271, 6.642], [5.13, 4.514, 8.482], [2.124, 4.844, 9.74], [9.836, 3.336, 11.601], [10.303, 4.247, 6.184], [4.221, 5.457, 6.216], [9.826, 3.183, 9.979], [1.088, 0.067, 9.372], [8.704, 9.897, 12.61], [6.307, 4.703, 9.612], [3.804, 10.355, 8.075], [9.384, 1.997, 12.397], [2.442, 7.147, 5.738], [4.506, 8.368, 6.436], [0.769, 9.697, 8.073], [0.193, 8.203, 5.974], [7.698, 8.766, 12.062], [6.143, 9.134, 12.39], [7.91, 7.113, 8.137], [4.909, 0.551, 9.025], [1.664, 8.472, 12.361], [7.689, 4.542, 8.708], [4.511, 1.757, 10.016], [3.37, 6.848, 8.27], [2.334, 10.237, 10.404], [9.179, 6.474, 10.508], [9.712, 0.582, 13.151], [0.85, 6.598, 24.193], [0.841, 2.596, 22.625], [0.849, 5.121, 22.809], [4.348, 1.344, 24.206], [1.833, 10.106, 16.61], [0.45, 8.297, 19.93], [2.599, 5.447, 24.626], [6.682, 9.958, 16.909], [9.026, 6.599, 16.057], [7.656, 8.822, 19.034], [6.097, 4.007, 23.099], [6.1, 0.196, 24.632], [0.846, 1.341, 24.205], [7.846, 10.374, 22.811], [4.536, 8.217, 19.371], [0.845, 2.666, 19.429], [9.533, 6.579, 19.657], [9.579, 4.328, 18.564], [1.015, 1.23, 20.765], [10.298, 10.063, 16.334], [7.848, 6.597, 24.196], [4.344, 7.844, 22.618], [0.848, 10.376, 22.804], [4.334, 3.28, 20.521], [2.596, 2.638, 24.58], [7.843, 2.597, 22.62], [9.49, 9.179, 21.01], [8.582, 7.462, 17.903], [6.1, 7.887, 24.573], [7.847, 1.345, 24.204], [4.349, 10.372, 22.817], [2.598, 4.005, 23.104], [9.614, 4.216, 21.025], [3.953, 8.981, 14.665], [2.919, 9.116, 20.987], [9.404, 1.258, 20.444], [6.097, 9.259, 23.101], [9.597, 9.262, 23.09], [7.901, 10.238, 20.349], [9.371, 2.301, 18.69], [4.468, 5.669, 19.587], [4.348, 6.592, 24.201], [2.591, 7.89, 24.571], [9.59, 2.641, 24.582], [7.843, 7.847, 22.611], [0.724, 4.812, 19.78], [2.546, 4.086, 20.977], [9.599, 5.452, 24.623], [4.347, 5.121, 22.81], [3.046, 3.675, 15.712], [9.598, 7.892, 24.561], [3.635, 7.099, 20.702], [4.344, 2.593, 22.62], [2.596, 9.258, 23.096], [7.042, 6.125, 18.601], [4.982, 0.08, 18.303], [10.275, 1.346, 17.275], [8.471, 9.212, 16.608], [2.553, 8.423, 15.861], [9.599, 0.197, 24.621], [6.098, 5.445, 24.624], [10.445, 8.37, 18.016], [4.416, 2.988, 18.518], [7.992, 4.917, 19.998], [2.593, 0.195, 24.624], [6.145, 4.166, 20.963], [7.847, 5.124, 22.808], [0.85, 7.846, 22.607], [6.095, 2.638, 24.575], [9.596, 4.009, 23.105], [3.138, 1.261, 20.431], [7.699, 0.766, 18.504], [10.262, 6.254, 13.156], [9.65, 0.574, 14.743], [5.996, 8.054, 17.008], [6.364, 10.223, 14.972], [4.812, 5.341, 16.683], [1.739, 6.688, 20.17], [6.056, 2.052, 18.396], [2.563, 5.239, 16.466], [7.424, 3.288, 18.852], [0.051, 6.462, 15.023], [6.019, 9.593, 21.019], [3.907, 1.211, 15.086], [4.43, 10.245, 20.126], [5.146, 6.642, 17.958], [5.214, 3.281, 14.87], [1.049, 10.185, 19.631], [6.237, 1.736, 16.607], [5.642, 1.462, 20.303], [0.513, 8.353, 15.272], [4.77, 0.074, 14.024], [2.182, 6.56, 15.023], [2.353, 1.858, 17.269], [3.216, 7.167, 17.296], [5.329, 1.975, 12.748], [1.948, 4.736, 18.148]]}, "structure_after_r2SCAN": {"cell_angstrom": [10.5, 10.5, 30.0], "elements": "O Si O O O Si Si Si Si O O Si O O Si O O Si O O O Si O O O O O Si Si Si O O O O O Si O Si O Si O O O Si Si O O O Si Si O O Si O Si O O O O O O Si O O Si O O O O O O Si Hf O O Hf O Hf O Hf O O Hf O Hf O O O O O Hf Hf Hf O O Hf O O O Hf O Hf O Hf O O O O Hf Hf Hf Hf O Hf O O O Hf O O O O O Hf O Hf O O O O Hf O O O O Hf O O O O O Hf O O O O O O O O Nb Nb O Nb O O Nb Nb Sr O O O O Nb O Sr O O O", "tags": "0001011010000111101011011110001101000101110000011001111010000110010101112222112111222211111122212211222211112211122221122121221111122111212222111111111111111111111111111", "positions_angstrom": [[9.705, 2.914, 5.45], [5.353, 4.503, 6.861], [2.316, 9.972, 5.975], [6.035, 3.778, 10.816], [0.91, 6.389, 7.79], [9.082, 6.259, 12.104], [4.812, 9.37, 11.488], [0.956, 6.766, 6.191], [2.519, 7.435, 11.555], [6.154, 0.969, 8.056], [7.594, 1.298, 5.888], [10.492, 2.656, 8.6], [0.578, 3.699, 7.505], [7.739, 8.681, 10.42], [4.858, 2.727, 11.267], [1.725, 7.366, 10.141], [3.941, 10.449, 12.294], [9.18, 1.547, 6.227], [5.317, 9.861, 10.04], [6.654, 5.392, 6.481], [0.9, 3.834, 11.923], [1.242, 9.932, 11.634], [1.204, 1.643, 8.978], [0.783, 0.416, 12.811], [7.948, 7.334, 12.63], [4.048, 7.937, 11.422], [0.615, 5.586, 15.954], [7.882, 5.614, 7.487], [3.874, 9.891, 6.511], [2.011, 6.292, 8.976], [8.862, 4.636, 12.094], [6.533, 6.281, 10.159], [5.508, 2.968, 6.344], [2.534, 5.923, 12.144], [10.183, 0.298, 5.877], [0.75, 9.684, 6.44], [4.953, 0.424, 5.809], [7.854, 7.207, 9.773], [9.308, 1.839, 7.825], [2.246, 4.523, 11.351], [-0.001, 10.095, 10.522], [3.511, 3.572, 11.63], [0.666, 5.363, 5.368], [6.073, 1.426, 6.491], [3.725, 6.947, 6.674], [9.153, 5.271, 6.642], [5.13, 4.514, 8.482], [2.114, 4.86, 9.746], [9.857, 3.445, 11.553], [10.303, 4.247, 6.184], [4.221, 5.457, 6.216], [9.863, 3.302, 9.934], [1.079, 0.068, 9.369], [8.72, 9.971, 12.629], [6.315, 4.761, 9.587], [3.804, 10.355, 8.075], [9.342, 2.079, 12.23], [2.442, 7.147, 5.738], [4.506, 8.368, 6.436], [0.769, 9.697, 8.073], [0.193, 8.203, 5.974], [7.692, 8.865, 12.053], [6.162, 9.252, 12.428], [7.91, 7.113, 8.137], [4.909, 0.551, 9.025], [1.637, 8.536, 12.359], [7.689, 4.542, 8.708], [4.516, 1.81, 9.967], [3.37, 6.848, 8.27], [2.321, 10.262, 10.406], [9.204, 6.591, 10.502], [9.685, 0.733, 13.083], [0.794, 7.436, 24.146], [0.786, 3.433, 22.578], [0.794, 5.959, 22.762], [4.292, 2.182, 24.159], [1.801, 10.766, 16.56], [0.362, 9.062, 19.902], [2.544, 6.285, 24.578], [6.641, 10.699, 16.872], [8.99, 7.254, 16.032], [7.613, 9.577, 19.01], [6.042, 4.845, 23.052], [6.044, 1.033, 24.585], [0.79, 2.178, 24.158], [7.79, 11.212, 22.764], [4.456, 9.017, 19.309], [0.791, 3.416, 19.336], [9.468, 7.359, 19.623], [9.547, 5.098, 18.515], [0.946, 2.018, 20.708], [10.272, 10.694, 16.342], [7.793, 7.434, 24.149], [4.289, 8.682, 22.571], [0.792, 11.214, 22.757], [4.285, 4.088, 20.458], [2.541, 3.475, 24.533], [7.787, 3.435, 22.573], [9.43, 9.985, 20.972], [8.514, 8.193, 17.855], [6.045, 8.725, 24.526], [7.792, 2.183, 24.157], [4.293, 11.21, 22.77], [2.542, 4.843, 23.057], [9.583, 5.002, 20.982], [3.976, 9.52, 14.757], [2.88, 9.94, 20.944], [9.348, 2.039, 20.347], [6.042, 10.096, 23.054], [9.541, 10.099, 23.043], [7.84, 11.021, 20.283], [9.341, 3.059, 18.581], [4.422, 6.468, 19.587], [4.293, 7.429, 24.154], [2.536, 8.728, 24.524], [9.535, 3.479, 24.535], [7.788, 8.684, 22.564], [0.696, 5.581, 19.734], [2.484, 4.878, 20.931], [9.543, 6.29, 24.576], [4.292, 5.958, 22.763], [3.08, 4.33, 15.722], [9.543, 8.73, 24.514], [3.574, 7.913, 20.662], [4.289, 3.431, 22.573], [2.541, 10.096, 23.049], [6.991, 6.862, 18.565], [4.91, 0.883, 18.235], [10.209, 2.044, 17.168], [8.405, 9.906, 16.586], [2.483, 9.05, 15.846], [9.544, 1.035, 24.574], [6.042, 6.283, 24.577], [10.381, 9.119, 17.976], [4.386, 3.784, 18.464], [7.955, 5.66, 19.947], [2.538, 1.033, 24.577], [6.104, 4.962, 20.912], [7.792, 5.962, 22.761], [0.794, 8.684, 22.56], [6.039, 3.476, 24.528], [9.54, 4.847, 23.058], [3.081, 2.066, 20.348], [7.632, 1.521, 18.429], [10.271, 6.521, 13.169], [9.606, 0.987, 14.646], [5.957, 8.803, 17.002], [6.36, 10.892, 14.927], [4.781, 6.082, 16.68], [1.685, 7.483, 20.124], [6.006, 2.829, 18.315], [2.595, 5.912, 16.46], [7.398, 4.034, 18.792], [0.018, 7.043, 15.01], [5.952, 10.401, 20.964], [3.844, 1.794, 14.937], [4.371, 11.049, 20.064], [5.109, 7.393, 17.939], [5.137, 3.834, 14.689], [0.979, 10.955, 19.598], [6.17, 2.49, 16.523], [5.598, 2.258, 20.236], [0.459, 8.948, 15.252], [4.751, 0.582, 13.981], [2.158, 7.168, 14.997], [2.325, 2.513, 17.223], [3.153, 7.848, 17.3], [5.384, 2.129, 12.671], [1.951, 5.465, 18.142]]}, "run_times": ["melt and quench of 2 cells with the learned potential PET-MAD, 64 runs (169 atoms): 2,205 to 4,944 s each on 4 vCPUs (AMD EPYC, Intel Xeon).", "r²SCAN relaxation, 128 runs (169 atoms): 111 to 1,099 s each on 16 vCPUs (AMD EPYC, Intel Xeon).", "HSE06 single point, 4 runs (169 atoms): 455 to 618 s each on 16 vCPUs (AMD EPYC)."]}